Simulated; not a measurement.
{"formula": "Eu4B4O11F2", "space_group": "C2/c", "property": "refractive index and optical absorption", "method": {"name": "r²SCAN by independent particles, moved to HSE06's gap, without excitons, local fields, phonons or spin–orbit coupling", "program": "dft", "known_error": "We have no test on magnets, and in our tests on 54 other crystals with direct gaps over 1.2 eV, it missed the refractive index measured below the gap by 3% on average."}, "notes": ["Spin–orbit coupling, which is left out, splits a partly filled f shell, and may change the gap and this spectrum markedly.", "The onsets share the error of HSE06's gap. We have no test on trivalent europium, whose empty 4f level may set the gap, and in our tests on three chalcogenides of divalent europium, whose gaps start from 4f levels, HSE06 was 1 to 1.5 eV narrower than the measured gap.", "Coordinates of k are in the reciprocal axes of the conventional cell.", "The remaining notes are on the crystal's structure and ground state.", "r²SCAN puts Eu's filled 4f levels too high, which narrows the gap of a compound of divalent Eu or closes it, and its volume can be 5% too small. It also binds trivalent Eu too weakly, by about 0.6 eV for each Eu atom beyond its usual error, in our test against measurement.", "Beside the open 4f shell of trivalent Ce, Eu or Yb, the gap in r²SCAN usually opens at the 4f levels, and was 4 to 8 times too narrow in our tests on five oxides.", "r²SCAN can choose the wrong magnetic order, or give one to a crystal that really has none."], "caution": "Some of these results are doubtful; see the notes after them.", "values": {"refractive_index_at_long_wavelengths": 1.98, "electronic_permittivity": 3.93, "refractive_index_at_589_nm": 2.11, "refractive_index_at_589_nm_by_polarisation": {"at 21° from a": 2.02, "at 20° from c": 2.16, "along b": 2.16}, "birefringence_at_long_wavelengths": 0.101, "birefringence_at_589_nm": 0.141, "abbe_number": 5.8, "onset_of_direct_absorption_at_1_per_μm_eV": 2.83, "onset_above_band_gap_eV": 0.02, "onset_of_direct_absorption_at_10_per_μm_eV": 2.86, "direct_absorption_at_589_nm_per_μm": 0, "efficiency_of_an_ideal_solar_cell_0.5_μm_thick_by_direct_absorption_percent": 6.6}, "structure": {"cell": {"a": 13.719, "b": 4.688, "c": 13.702, "beta": 90.84}, "sites": [["Eu", "8f", 0.0611, 0.0134, 0.3707], ["Eu", "8f", 0.22, 0.0125, 0.1285], ["B", "8f", 0.0929, 0.4656, 0.2139], ["B", "8f", 0.0947, 0.4558, 0.5254], ["O", "4e", 0, 0.3412, 0.25], ["O", "8f", 0.0771, 0.1707, 0.537], ["O", "8f", 0.0895, 0.3655, 0.1062], ["O", "8f", 0.1015, 0.2358, 0.7268], ["O", "8f", 0.1136, 0.4435, 0.9346], ["O", "8f", 0.1721, 0.2996, 0.2575], ["F", "8f", 0.2301, 0.0224, 0.4282]], "relaxed_in": "r²SCAN", "starting_structure": "a calculated one from the Materials Project"}, "ground_state": {"method": "r²SCAN", "program": "dft", "energy_above_hull_meV_per_atom": 22, "magnetic_order": "ferromagnetic"}, "notes_on_the_results": {"notes": ["Every transition is moved up by 2.52 eV, which makes the least direct gap 2.83 eV, as in HSE06. That is also its band gap, to within 0.02 eV.", "The transition across r²SCAN's least direct gap, at a point near k = (0, 0.52, 0), is weak: its Kane energy 2|p|²/m is 0.01 eV, as a mean over polarisations. That is summed over the 2 transitions within about 0.03 eV of the lowest. No transition at that point up to 3.0 eV higher has a mean Kane energy of 1 eV. But absorption is strong just above that gap, so the transition across the least direct gap doesn't describe the edge.", "The polarisations' onsets lie close together: their spread, from where one reaches 1 per μm to where all do, is 0.01 eV.", "Up to 10 eV, the mean ε₂, smoothed by 0.1 eV, has a peak of 3.5 at 3.3 eV.", "Sunlight (AM1.5G) offers 3.0 mA/cm² above the band gap of 2.82 eV, of which a film 500 nm thick on a mirror, with no reflection at its front, absorbs 2.8. With only the radiative loss of a perfect absorber with that gap, a film's efficiency would be 6.6%. That is as uncertain as the absorption near the edge.", "The shift exceeds the gap that it corrects, so the strength of the absorption near the edge is uncertain. Where that absorption is strong, the index is uncertain too, even at long wavelengths. In a magnet one shift for all transitions is crude, and those within an ion's own shell, which colour many such crystals, are missing. Local fields, which are strong in a molecule or a molecular ion, would lower the index most along its bonds, and can halve the birefringence. r²SCAN misplaces the f levels of Eu, so the transitions from or to them are unreliable.", "The remaining notes are on the crystal's structure and ground state.", "Its Eu has a moment of about 6 μB, which marks it as trivalent, or nearly so. The real trivalent ion has no moment in its ground state, since its orbital moment, which is left out here, cancels its spin. r²SCAN also puts its one empty majority-spin 4f level at or just above the Fermi level, which closes any real gap or makes it far too narrow."]}, "run_times": {"this_property": ["HSE06 single point with band energies (42 atoms, 24 k-points, bands at 6 k-points, spin-polarised): 3.3 min on 32 vCPUs (Intel Xeon).", "r²SCAN single point with independent-particle optics (42 atoms, 80 k-points, 40-point k-mesh for the optics, 385 bands, k·p interpolation between the k-points, spin-polarised): 2.9 min on 16 vCPUs (AMD EPYC).", "r²SCAN single point with independent-particle optics (42 atoms, 80 k-points, 1 k-point for the optics, 143 empty bands, spin-polarised): 4.7 min on 16 vCPUs (AMD EPYC).", "Together these used 3.8 vCPU-hours."]}}